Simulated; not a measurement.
{"formula": "RuSe2", "space_group": "Pa-3", "property": "the paramagnet's gap, local moments and mass enhancement, from its d electrons' repulsion", "method": {"name": "DFT+DMFT, starting from the crystal as relaxed in r²SCAN", "program": "w2dynamics 1.1.5; Quantum ESPRESSO 7.5; TRIQS 4.0.2", "settings": {"double_counting": "fixed", "bands": "pbesol", "kelvin": 600, "anion_u": true}, "run_in": "PBEsol+DMFT at 600 K with a fixed double counting", "by_quantity": ["band gap: PBEsol+DMFT at 600 K with a fixed double counting, paramagnetic"], "in_general": "Dynamical mean-field theory solves open d shells' density–density repulsion by quantum Monte Carlo, without magnetic order, spin–orbit coupling or correlations between atoms. It starts from DFT, with a fixed U lowering anions' p levels. U is from linear response (±0.5 eV), and J 70% of the atom's. Gaps are mostly within 1 eV of measurement (Fe₂O₃'s is nearly doubled), γ within about threefold. Some Mott insulators stay metallic. This calculation starts from PBEsol's bands. In our tests its gaps on r²SCAN's and PBEsol's bands differed by up to about 0.8 eV, either way. On r²SCAN's its γ was lower in 9 of 10 metals, typically by 15%, and so further below measurement in 8. On r²SCAN's bands over a third of the high-spin oxides of Mn, Fe and Co didn't settle, and so got no values. On PBEsol's, the fluoride MnF₂'s gap is 2 to 4 eV too narrow. Quantum ESPRESSO gives the bands and U. TRIQS gives the orbitals and lattice sums, and w2dynamics the Monte Carlo, which TRIQS repeats. Our own scripts run the loop, fit the self-energy, and derive gaps, masses and γ.", "caveats": ["A broad band may give none, though it holds many states. The gap is found from a self-energy that is continued from imaginary frequencies, so gaps that differ by under about 0.4 eV may differ only by noise.", "Hund's coupling, the double counting and the use of a U on anions were chosen here to suit measured gaps, masses and heat capacities, perhaps including this crystal's."]}, "notes": ["DFT+DMFT of the paramagnet at 600 K, by w2dynamics and TRIQS on Quantum ESPRESSO's PBEsol bands without spin. The p levels are lowered by a fixed U, from linear response in other compounds: 3 eV on Se. The d shells have U from linear response and J at 70% of the free atom's: 4.6 and 0.62 eV for Ru. The double counting is fixed at the bands' own d counts, which holds the shells near those, in place of the density's feedback."], "structure": {"cell": {"a": 5.971}, "sites": [["Ru", "4a", 0, 0, 0], ["Se", "8c", 0.3803, 0.3803, 0.3803]], "relaxed_in": "r²SCAN", "starting_structure": "a measured one from the Crystallography Open Database"}, "values": {"paramagnet's_state_by_DMFT_(insulator_semimetal_bad_metal_damped_metal_or_Fermi_liquid)": "insulator", "paramagnet's_gap_by_DMFT_in_eV": 0.7, "magnetic_ions'_share_of_the_states_at_the_poorer_edge_of_the_gap_by_DMFT_taken_as_0_if_there_is_no_gap_or_a_wide_band_sets_it_in_%": 0, "mass_enhancement_by_DMFT": null, "electronic_heat_capacity_coefficient_γ_by_DMFT_per_formula_unit_in_mJ/(mol_K²)": null, "paramagnet's_largest_lasting_local_moment_along_one_axis_by_DMFT_in_μB": 0, "largest_instantaneous_local_moment_along_one_axis_by_DMFT_in_μB": 1.33}, "notes_on_the_results": {"notes": ["The paramagnet is an insulator, with a gap of 0.7 eV, where the bands have a gap of 0.4 eV. A wide band with few states sets that gap. The main bodies of states begin 1.2 eV apart, and are 80% Ru d on the filled side and 45% Ru d on the empty one.", "Ru's d shell holds 7.36 electrons with its share of the bonds (7.33 in the bands), and that number fluctuates by ±0.90. Electrons in each orbital, lowest level first: t₂g 1.79 × 2; t₂g 1.86; eg 0.96 × 2.", "Ru's moment is 1.33 μB at any instant, as a root mean square along one axis, and 0.00 μB of that lasts rather than being screened. Its d states peak at about −0.8 and +1.7 eV from the middle of the gap. Peaks that lie over 1 eV away are rough, and may merge. A broad band may give none, though it holds many states. The gap is found from a self-energy that is continued from imaginary frequencies, so gaps that differ by under about 0.4 eV may differ only by noise."]}, "run_times": {"this_calculation": ["Quantum ESPRESSO, DFPT@PBEsol linear-response Hubbard U with its ground state (12 atoms, 1 perturbed atom, coarse k- and q-meshes): 3.0 min on 16 vCPUs (Intel Xeon)."]}}